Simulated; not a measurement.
{"material": "amorphous SiO₂/largely crystalline HfO₂ with an oxide layer of 75% Mo and 25% La", "family": "dipole layers between amorphous silica and largely crystalline hafnia", "design": {"dopant": "Mo", "codopant": "La", "share": 25}, "added_cations_1e14_per_cm2": {"La": 1.81, "Mo": 5.44}, "method": "Learned potentials made this structure. NEP89 quenched the two films, and PET-MAD relaxed them, and then, with every mass set to 25 u, melted the middle of the stack at 5000 K, held it at 3200 K for 4.5 ps, cooled it to 1400 K in 9 ps and then to 100 K, and relaxed it. r²SCAN at 500 eV (PAW, Γ point, dipole correction) then relaxed it for up to 12 steps, towards 0.12 eV/Å. Atoms tagged 0 stayed where the potentials put them, and those tagged 2 moved as one body. The undoped stacks' and crystalline oxides' values were calculated beforehand in the DFT code, with the same PAW files. A threshold shift is the vacuum step of a blank, which is the same stack with a layer of HfO₂, less this stack's.", "check_against_measurements": "This method missed its check: for six elements, differences between mean shifts were 0.32 V off, where 0.25 was allowed and predicting no change gives 0.44. That supports a large change's direction, and not its size. The other quantities are unchecked. No measured shift was compared for Mo.", "limits": "There is no silicon channel, gate metal or fixed charge, and the layer was put at the interface by hand. The potentials have no explicit long-range electrostatics. PET-MAD's energies favour large dipoles more than r²SCAN's do, so it probably exaggerates differences between layers. The slab's free faces can set its gap. The melt's height is fixed by an assumed volume for each oxide, which the added thickness mostly repeats.", "note": "This is one small glass. Its step scatters from glass to glass by 0.6 to 1.2 V, depending on the layer, so only the mean of many is a prediction. A state's shares are as the DFT code divides it among the atoms, and another division would give other shares.", "zero_of_the_shifts": "The blank only adds HfO₂ to HfO₂, which should shift nothing, yet its vacuum step lies 0.26 ± 0.05 V from that of the stack with no layer, for an unknown cause. So the zero of these shifts is unsure by about that much, and those from the blank were mostly more negative than the measured ones.", "threshold_shift_of_all_cells_V": {"mean": -0.326, "standard_error": 0.084, "cells": 125, "mean_from_the_stack_with_no_layer": -0.053}, "r2SCAN": {"vacuum_step_hafnia_less_silica_eV": -2.025, "slab_gap_eV": 1.754, "highest_filled_state_shares": {"O": 0.95, "Si": 0.0, "Hf": 0.05, "La": 0.0, "Mo": 0.0}, "lowest_empty_state_shares": {"O": 0.37, "Si": 0.02, "Hf": 0.0, "La": 0.0, "Mo": 0.6}, "threshold_shift_V": 0.38, "largest_force_left_eV_per_angstrom": 0.08, "dopants": {"La": {"effective_coordination_number": 6.7, "oxygen_bond_angstrom": 2.484, "share_of_its_oxygens_on_Si": 0.15, "share_of_its_oxygens_on_Hf": 0.46}, "Mo": {"effective_coordination_number": 3.98, "oxygen_bond_angstrom": 1.783, "share_of_its_oxygens_on_Si": 0.21, "share_of_its_oxygens_on_Hf": 0.29}}, "Si_O_Si_bridges": 46, "oxygens_on_one_Si": 5, "O_O_bonds": 0}, "structure_from_the_learned_potentials": {"cell_angstrom": [10.5, 10.5, 31.0], "elements": "O O O O O O Si Si Si O O O Si O Si Si Si Si O O O O O Si O O O Si O O Si O O O Si O O O Si O O Si O O O O O Si Si O Si O O O O O Si O O Si O Si O Si Si Si O O Si O O O O Hf Hf O Hf Hf O O Hf O O O Hf O O O O O O O Hf O Hf O O O O O Hf Hf O O O Hf Hf Hf O Hf O Hf O O O Hf O Hf O O O O O Hf O O O O O Hf O O Hf O Hf O O O Hf O O Hf Hf O O O O O O La O O O O O Mo Mo O O O O Mo Mo O La O O O O O O Mo Mo", "tags": "11001100000011010001100001110101101101101100000100001011100001010101011112222112122221212122212121222122211211112112121221211112221211111111221211111111111111111111111111111", "positions_angstrom": [[8.142, 3.226, 16.489], [3.06, 5.58, 10.809], [2.245, 6.961, 6.225], [9.739, 0.756, 5.438], [1.665, 0.886, 11.275], [5.81, 10.373, 10.897], [4.377, 3.445, 7.006], [8.325, 4.834, 6.786], [2.793, 5.748, 7.153], [3.972, 4.904, 6.374], [1.731, 2.239, 9.076], [9.006, 8.667, 5.766], [4.118, 0.482, 13.912], [3.391, 10.064, 12.817], [6.05, 4.673, 9.014], [6.072, 9.782, 12.398], [5.438, 9.182, 6.842], [8.047, 7.608, 6.563], [8.058, 1.578, 7.209], [3.5, 2.702, 11.135], [3.8, 8.049, 10.627], [2.16, 9.079, 7.975], [0.265, 2.458, 7.015], [9.608, 6.411, 8.797], [4.755, 3.789, 8.566], [6.927, 3.784, 10.105], [3.184, 7.021, 13.046], [0.848, 10.002, 11.482], [3.973, 8.956, 6.167], [8.019, 1.92, 11.948], [6.451, 1.424, 7.087], [7.688, 9.794, 12.54], [3.407, 4.5, 13.133], [10.213, 9.863, 7.645], [8.622, 0.595, 12.77], [10.092, 0.057, 12.384], [1.187, 9.284, 5.568], [5.511, 6.021, 9.756], [4.127, 3.118, 12.567], [9.506, 5.06, 7.899], [8.213, 4.512, 12.202], [2.591, 5.679, 12.333], [5.422, 9.258, 8.485], [1.712, 4.614, 7.625], [3.032, 2.526, 6.892], [6.487, 8.022, 6.436], [5.645, 2.652, 6.374], [3.976, 6.609, 9.923], [9.346, 2.083, 6.349], [3.34, 6.514, 8.466], [2.411, 8.58, 6.439], [6.914, 4.845, 7.633], [9.065, 7.346, 12.402], [8.411, 7.38, 8.172], [0.3, 9.546, 10.028], [9.597, 5.899, 10.345], [2.656, 1.609, 10.254], [0.404, 7.352, 8.568], [8.251, 6.157, 5.849], [1.647, 2.975, 7.647], [6.047, 0.08, 6.283], [3.425, 8.507, 12.209], [5.942, 1.275, 8.619], [7.193, 3.317, 11.647], [10.173, 9.781, 6.024], [5.198, 0.075, 9.43], [8.738, 3.546, 5.865], [3.658, 0.538, 9.58], [0.667, 8.96, 8.589], [5.748, 3.338, 12.42], [1.701, 8.715, 11.964], [3.753, 2.052, 13.722], [3.48, 3.563, 19.188], [1.977, 4.442, 24.03], [8.974, 4.436, 24.036], [0.226, 0.301, 23.738], [0.231, 7.026, 25.131], [7.053, 2.134, 21.396], [3.782, 5.632, 20.834], [7.229, 5.551, 23.751], [0.192, 8.832, 21.323], [7.229, 0.302, 23.745], [5.48, 5.882, 25.562], [0.21, 3.022, 23.547], [3.727, 1.773, 25.131], [5.681, 4.22, 21.93], [1.976, 0.633, 25.548], [9.826, 9.014, 19.465], [5.474, 3.07, 25.515], [7.304, 5.816, 19.32], [1.986, 8.326, 25.494], [3.745, 8.275, 23.542], [0.222, 1.774, 25.13], [2.168, 9.433, 21.96], [3.736, 7.028, 25.13], [7.204, 8.357, 19.243], [8.981, 8.323, 25.508], [3.82, 8.488, 20.293], [1.982, 5.886, 25.554], [1.969, 3.072, 25.497], [5.481, 9.687, 24.026], [3.284, 7.317, 21.687], [8.977, 0.628, 25.556], [3.73, 0.302, 23.736], [5.486, 8.324, 25.506], [0.509, 2.176, 21.485], [9.315, 0.661, 19.622], [5.48, 4.437, 24.038], [4.15, 0.066, 18.938], [7.08, 4.264, 17.981], [9.028, 7.02, 21.026], [8.941, 7.223, 18.824], [5.472, 0.627, 25.553], [7.232, 3.439, 19.916], [0.44, 0.255, 20.766], [7.225, 1.774, 25.138], [5.69, 2.766, 17.564], [8.976, 9.687, 24.029], [2.536, 1.729, 21.277], [8.984, 5.88, 25.56], [3.735, 3.023, 23.549], [9.102, 0.766, 17.518], [3.733, 5.55, 23.746], [3.722, 3.504, 21.216], [7.381, 0.424, 20.264], [8.209, 5.942, 17.052], [0.174, 2.327, 15.84], [8.968, 3.071, 25.513], [7.223, 3.02, 23.553], [1.979, 9.691, 24.022], [8.995, 1.729, 21.687], [0.227, 5.548, 23.745], [3.801, 0.094, 20.933], [1.315, 7.045, 21.311], [7.227, 5.425, 21.265], [1.65, 4.153, 21.757], [5.014, 1.81, 21.15], [8.986, 4.544, 21.926], [0.076, 5.48, 21.015], [5.885, 0.232, 16.886], [0.225, 8.273, 23.545], [7.233, 7.027, 25.137], [7.148, 8.878, 21.171], [7.235, 8.272, 23.547], [9.412, 5.598, 14.234], [5.696, 0.382, 13.561], [5.2, 8.445, 12.647], [8.641, 1.047, 14.38], [4.619, 8.363, 16.981], [4.209, 6.271, 15.367], [10.184, 5.623, 19.18], [3.263, 1.639, 17.125], [3.337, 4.251, 16.216], [6.11, 7.077, 21.394], [6.535, 5.93, 14.722], [8.139, 6.405, 15.277], [9.107, 1.781, 16.037], [10.334, 2.467, 19.681], [10.331, 7.6, 17.289], [8.221, 8.083, 15.189], [2.112, 9.456, 17.452], [1.618, 7.808, 17.133], [9.589, 5.781, 12.229], [2.602, 6.736, 18.12], [5.098, 7.029, 18.969], [3.692, 10.412, 15.356], [5.459, 5.29, 17.429], [0.948, 5.524, 12.41], [2.127, 7.373, 15.496], [5.464, 9.775, 21.913], [8.914, 9.494, 21.992], [4.326, 10.165, 17.135], [3.955, 3.181, 17.49]]}, "structure_after_r2SCAN": {"cell_angstrom": [10.5, 10.5, 31.0], "elements": "O O O O O O Si Si Si O O O Si O Si Si Si Si O O O O O Si O O O Si O O Si O O O Si O O O Si O O Si O O O O O Si Si O Si O O O O O Si O O Si O Si O Si Si Si O O Si O O O O Hf Hf O Hf Hf O O Hf O O O Hf O O O O O O O Hf O Hf O O O O O Hf Hf O O O Hf Hf Hf O Hf O Hf O O O Hf O Hf O O O O O Hf O O O O O Hf O O Hf O Hf O O O Hf O O Hf Hf O O O O O O La O O O O O Mo Mo O O O O Mo Mo O La O O O O O O Mo Mo", "tags": "11001100000011010001100001110101101101101100000100001011100001010101011112222112122221212122212121222122211211112112121221211112221211111111221211111111111111111111111111111", "positions_angstrom": [[8.521, 3.369, 16.387], [3.074, 5.577, 10.774], [2.245, 6.961, 6.225], [9.739, 0.756, 5.438], [1.658, 0.908, 11.266], [5.83, 10.366, 10.88], [4.377, 3.445, 7.006], [8.325, 4.834, 6.786], [2.793, 5.748, 7.153], [3.972, 4.904, 6.374], [1.731, 2.239, 9.076], [9.006, 8.667, 5.766], [4.128, 0.495, 13.841], [3.458, 10.118, 12.679], [6.05, 4.673, 9.014], [6.084, 9.787, 12.384], [5.438, 9.182, 6.842], [8.047, 7.608, 6.563], [8.058, 1.578, 7.209], [3.52, 2.704, 11.112], [3.81, 8.059, 10.598], [2.16, 9.079, 7.975], [0.265, 2.458, 7.015], [9.608, 6.411, 8.797], [4.755, 3.789, 8.566], [6.938, 3.794, 10.096], [3.198, 7.026, 12.983], [0.853, 10.022, 11.48], [3.973, 8.956, 6.167], [8.012, 1.926, 11.908], [6.451, 1.424, 7.087], [7.698, 9.804, 12.533], [3.417, 4.516, 13.09], [10.213, 9.863, 7.645], [8.622, 0.614, 12.74], [10.093, 0.075, 12.366], [1.187, 9.284, 5.568], [5.524, 6.028, 9.752], [4.14, 3.132, 12.54], [9.506, 5.06, 7.899], [8.224, 4.514, 12.213], [2.587, 5.683, 12.289], [5.422, 9.258, 8.485], [1.712, 4.614, 7.625], [3.032, 2.526, 6.892], [6.487, 8.022, 6.436], [5.645, 2.652, 6.374], [3.991, 6.614, 9.908], [9.346, 2.083, 6.349], [3.34, 6.514, 8.466], [2.411, 8.58, 6.439], [6.914, 4.845, 7.633], [9.022, 7.356, 12.368], [8.411, 7.38, 8.172], [0.318, 9.542, 10.03], [9.595, 5.891, 10.335], [2.664, 1.612, 10.246], [0.404, 7.352, 8.568], [8.251, 6.157, 5.849], [1.647, 2.975, 7.647], [6.047, 0.08, 6.283], [3.442, 8.527, 12.169], [5.942, 1.275, 8.619], [7.205, 3.333, 11.636], [10.173, 9.781, 6.024], [5.199, 0.074, 9.425], [8.738, 3.546, 5.865], [3.659, 0.532, 9.58], [0.667, 8.96, 8.589], [5.758, 3.361, 12.406], [1.712, 8.749, 11.99], [3.769, 2.067, 13.696], [3.812, 3.548, 18.994], [2.026, 4.407, 23.867], [9.024, 4.401, 23.873], [0.275, 0.266, 23.576], [0.28, 6.991, 24.969], [7.106, 2.132, 21.221], [3.821, 5.618, 20.694], [7.278, 5.516, 23.589], [0.235, 8.807, 21.154], [7.278, 0.267, 23.582], [5.529, 5.847, 25.4], [0.259, 2.988, 23.385], [3.776, 1.738, 24.968], [5.768, 4.188, 21.737], [2.025, 0.598, 25.386], [9.818, 9.012, 19.329], [5.523, 3.035, 25.353], [7.341, 5.745, 19.214], [2.035, 8.291, 25.332], [3.794, 8.24, 23.38], [0.271, 1.739, 24.968], [2.218, 9.394, 21.801], [3.785, 6.993, 24.968], [7.217, 8.299, 19.09], [9.03, 8.288, 25.346], [3.888, 8.443, 20.144], [2.031, 5.851, 25.392], [2.018, 3.037, 25.335], [5.53, 9.652, 23.864], [3.296, 7.302, 21.526], [9.026, 0.593, 25.393], [3.779, 0.267, 23.574], [5.535, 8.289, 25.343], [0.588, 2.148, 21.334], [9.356, 0.666, 19.51], [5.529, 4.402, 23.876], [4.236, 0.042, 18.799], [7.252, 4.222, 17.815], [9.086, 6.973, 20.876], [8.965, 7.207, 18.684], [5.521, 0.592, 25.391], [7.348, 3.29, 19.658], [0.505, 0.231, 20.607], [7.274, 1.739, 24.975], [5.978, 2.726, 17.165], [9.026, 9.652, 23.866], [2.61, 1.718, 21.056], [9.033, 5.845, 25.397], [3.784, 2.988, 23.387], [9.168, 0.796, 17.41], [3.782, 5.515, 23.584], [3.8, 3.484, 21.012], [7.41, 0.374, 20.127], [8.185, 6.074, 16.946], [0.414, 2.134, 15.7], [9.017, 3.036, 25.351], [7.272, 2.986, 23.39], [2.028, 9.657, 23.86], [9.051, 1.676, 21.493], [0.276, 5.513, 23.583], [3.863, 0.073, 20.766], [1.337, 7.016, 21.077], [7.288, 5.47, 21.16], [1.71, 4.122, 21.589], [5.081, 1.768, 21.024], [9.034, 4.505, 21.771], [0.116, 5.42, 20.815], [5.959, 0.144, 16.709], [0.274, 8.238, 23.383], [7.282, 6.993, 24.975], [7.188, 8.892, 20.996], [7.284, 8.237, 23.385], [9.503, 5.646, 14.212], [5.716, 0.397, 13.541], [5.208, 8.448, 12.65], [8.667, 1.112, 14.334], [4.657, 8.313, 16.86], [4.283, 6.317, 15.217], [10.163, 5.552, 18.998], [3.55, 1.668, 16.954], [3.496, 4.25, 16.014], [6.156, 7.076, 21.259], [6.641, 6.192, 14.592], [8.252, 6.57, 15.182], [9.294, 1.808, 15.942], [10.43, 2.49, 19.559], [10.386, 7.573, 17.171], [8.459, 8.236, 15.098], [2.146, 9.433, 17.388], [1.673, 7.791, 17.025], [9.587, 5.798, 12.213], [2.632, 6.697, 18.012], [5.141, 6.937, 18.829], [3.682, 10.349, 15.246], [5.544, 5.173, 17.298], [0.957, 5.53, 12.366], [2.188, 7.389, 15.384], [5.504, 9.747, 21.767], [8.963, 9.462, 21.836], [4.393, 10.138, 16.998], [4.247, 3.23, 17.256]]}, "run_times": ["melt and quench of 2 cells with the learned potential PET-MAD, 64 runs (173 atoms): 2,351 to 5,609 s each on 4 vCPUs (AMD EPYC, Intel Xeon).", "r²SCAN relaxation, 127 runs (173 atoms): 161 to 933 s each on 16 vCPUs (AMD EPYC, Intel Xeon).", "HSE06 single point, 4 runs (173 atoms): 524 to 1,061 s each on 16 vCPUs (AMD EPYC, Intel Xeon)."]}